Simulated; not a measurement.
{"reaction": "La(NCO)3 → La(NCO)2 + NCO", "what": "Loss of NCO from tris(isocyanato)lanthanum as a radical, in the gas", "ligands": {"NCO": "isocyanato"}, "about": "Each species is calculated as one uncharged molecule in vacuum, in its lowest form found, whatever its form in a real solid, liquid or vapour. Molecules are chosen to fill series, and some have never been made.", "series": ["Loss of NCO from M(NCO)3 as a radical, in the gas", "Loss of X from LaX3 as a radical, in the gas", "Loss of NCO from La(NCO)Z2 as a radical, in the gas"], "method": {"program": "The DFT code, in Gaussian basis sets, with all electrons and scalar relativity (X2C).", "structures": "Shapes, conformers and spins were searched with the learned potential OrbMol-v2. The lowest few of each spin were then relaxed in PBE0-D3(BJ), which also gave the harmonic vibrations. That used x2c-TZVPPall on C and H, and the energies' basis on other atoms.", "energies": "Single points on those structures, each with a search for lower electronic states, in x2c-TZVPPall (quadruple zeta from K on) with added diffuse functions, and with no counterpoise correction. Open shells are unrestricted, and so is a singlet where that lowers it. Each species has the spin that is lowest in ωB97M-V, which is the main method. ωB97M(2) is a double hybrid. Its second-order term can fail badly for a partly filled d shell, above all in the first row.", "CCSD(T)": "On restricted Hartree–Fock orbitals, in x2c-TZVPPall, plus MP2's change on going to x2c-QZVPPall with added diffuse functions. Hf to Hg instead have cc-pwCVTZ-PP and cc-pwCVQZ-PP, with core potentials. The valence is correlated, with any shells just under it, and the rest is frozen. It isn't extrapolated to a complete basis.", "thermal_terms": "An ideal gas at 1 bar, of rigid rotors with PBE0-D3(BJ)'s unscaled harmonic vibrations. The entropy of modes under about 100 cm⁻¹ is damped by Grimme's formula. Only one conformer counts, so entropies and free energies of floppy molecules are rough. All the methods share these terms, and the spin–orbit shift.", "charges_and_bond_orders": "Intrinsic charges and spin populations come from the DFT code's own form of intrinsic atomic orbitals, and bond orders are Wiberg–Mayer indices in similar orbitals.", "spin_orbit_coupling": "Its shift is that of self-consistent two-component PBE0, in a triple-zeta basis with spin–orbit core potentials on heavy atoms. A light degenerate radical has its first-order lowering instead, and a free F, Cl or Br atom has its hydride's shift plus that lowering (an atom's from the DFT code's built-in PBE atom)."}, "check_against_measurements": "This reaction counts as unchecked, as the check had too few cases like it. On 30 measured transition metals' bond enthalpies (nearly all to F, Cl or methyl, and none of them to Zr or Hf), ωB97M-V is off by a mean of 18 kJ/mol (4.8%), and passes the marks that were set beforehand.", "check_of_the_search": "Of 139 random reactions that were searched again, with 2.5 times the effort and other random starts, 0 of 263 species and 2 of 32 saddles came out over 4 kJ/mol lower. The largest fall in a barrier was 41 kJ/mol (13%). The reaction enthalpies moved by a mean of 0.1 kJ/mol (0.04%). That leaves out 1 whose repeat hadn't ended.", "products_less_reactants": {"enthalpy_at_298_K_kJ_per_mol": {"ωB97M-V": 511.4, "PBE0-D3(BJ)": 499.5, "r²SCAN-D4": 492.8, "ωB97M(2)": 505.7, "CCSD(T)": 502.6}, "agreement": "The 5 values agree on its sign. They span 19 kJ/mol, or 4% of ωB97M-V's.", "its_parts_kJ_per_mol": {"ωB97M-V electronic energy": 519.2, "spin–orbit shift": -0.6, "PBE0-D3(BJ) zero-point energy": -7.0, "heating to 298 K": -0.1}, "PBE0-D3(BJ)_entropy_at_298_K_J_per_mol_K": 159, "ωB97M-V_Gibbs_energy_at_1_bar_kJ_per_mol": {"298 K": 464, "500 K": 429, "700 K": 395}, "D3(BJ)_dispersion's_part_of_PBE0's_value_kJ_per_mol": 3.8}, "the_broken_bond_in_PBE0-D3(BJ)": {"ligand": "NCO", "distances_Å": {"La–N": 2.271}, "bond_order": 0.83, "relaxed_force_constant_N_per_m": 187, "ligand's_intrinsic_charge_e": -0.47, "ligand's_Bader_charge_e": -0.74, "electronic_energy_to_part_the_unrelaxed_fragments_kJ_per_mol": 508, "their_relaxation_afterwards_kJ_per_mol": {"the rest": -1, "the ligand": -1}}, "ceilings_on_the_rate": {"method": "A rough ceiling, as no path was searched: the equilibrium constant, times the rate at which the two products would rejoin if every collision of hard spheres 5 Å across did so, and at most kT/h. A barrier to rejoining, a change of spin or the need to line up makes the real rate lower, perhaps by powers of ten. It's the forward rate alone, in the high-pressure limit, so a small molecule at a reactor's pressure can be far slower, and a surface far faster. The rates aren't checked against measurements, and an error of 10 kJ/mol changes one 8-fold at 300 °C. The methods share their entropies, whose error can be tenfold too, and isn't in the spread.", "200 °C": {"log10_of_the_rate_per_s": {"ωB97M-V": -38.1, "PBE0-D3(BJ)": -36.8, "r²SCAN-D4": -36.0, "ωB97M(2)": -37.5, "CCSD(T)": -37.1}, "spread_across_methods_in_powers_of_ten": 2.1, "in_ωB97M-V": {"set_by": "the products' parting", "ΔH_kJ_per_mol": 510, "log10_of_the_prefactor_of_exp(−ΔH/RT)_per_s": 18.2}}, "300 °C": {"log10_of_the_rate_per_s": {"ωB97M-V": -28.2, "PBE0-D3(BJ)": -27.1, "r²SCAN-D4": -26.5, "ωB97M(2)": -27.7, "CCSD(T)": -27.4}, "spread_across_methods_in_powers_of_ten": 1.7, "in_ωB97M-V": {"set_by": "the products' parting", "ΔH_kJ_per_mol": 509, "log10_of_the_prefactor_of_exp(−ΔH/RT)_per_s": 18.2}}, "400 °C": {"log10_of_the_rate_per_s": {"ωB97M-V": -21.3, "PBE0-D3(BJ)": -20.3, "r²SCAN-D4": -19.8, "ωB97M(2)": -20.8, "CCSD(T)": -20.6}, "spread_across_methods_in_powers_of_ten": 1.4, "in_ωB97M-V": {"set_by": "the products' parting", "ΔH_kJ_per_mol": 508, "log10_of_the_prefactor_of_exp(−ΔH/RT)_per_s": 18.1}}}, "species": [{"species": "La(NCO)3", "name": "tris(isocyanato)lanthanum", "formula": "C3LaN3O3", "spin": "singlet", "starts_relaxed": {"by the learned potential": 32, "by DFT, until clearly higher": 1}, "in_PBE0-D3(BJ)": {"bonds_to_the_centre": [{"ligand": "NCO", "count": 3, "distances_Å": {"La–N": 2.271}, "bond_order": 0.83, "relaxed_force_constant_N_per_m": 187, "ligand's_intrinsic_charge_e": -0.47}], "angles_degrees": {"N–La–N": [115]}, "centre's_charge_e": {"intrinsic": 1.42, "Bader": 2.23}, "dipole_moment_D": 4.69, "highest_filled_level_eV": -8.4, "orbital_gap_eV": 5.95, "zero_point_energy_kJ_per_mol": 100.0, "entropy_at_298_K_J_per_mol_K": 467, "strongest_harmonic_infrared_bands_[cm⁻¹,km/mol]": [[320, 494], [663, 150], [1418, 263], [2298, 5847], [2340, 282]], "atoms_Å": "La 0.000 0.000 0.000; O -1.338 0.725 -4.384; C -1.036 0.558 -3.267; N -0.731 0.389 -2.115; O 3.692 2.509 1.267; C 2.739 1.900 0.973; N 1.754 1.275 0.675; O 0.311 -4.487 1.140; C 0.203 -3.353 0.880; N 0.087 -2.184 0.616"}}, {"species": "La(NCO)2", "name": "bis(isocyanato)lanthanum", "formula": "C2LaN2O2", "spin": "doublet", "⟨S²⟩_in_ωB97M-V": 0.751, "starts_relaxed": {"by the learned potential": 32, "by DFT, until clearly higher": 5}, "in_PBE0-D3(BJ)": {"bonds_to_the_centre": [{"ligand": "NCO", "count": 2, "distances_Å": {"La–N": 2.242}, "bond_order": 0.9, "relaxed_force_constant_N_per_m": 202, "ligand's_intrinsic_charge_e": -0.43}], "angles_degrees": {"N–La–N": [113]}, "centre's_charge_e": {"intrinsic": 0.86, "Bader": 1.48}, "centre's_intrinsic_spin_population": 1.02, "dipole_moment_D": 5.72, "highest_filled_level_eV": -4.33, "orbital_gap_eV": 2.17, "zero_point_energy_kJ_per_mol": 66.3, "entropy_at_298_K_J_per_mol_K": 395, "strongest_harmonic_infrared_bands_[cm⁻¹,km/mol]": [[321, 262], [660, 61], [1420, 173], [2296, 2748], [2322, 1879]], "atoms_Å": "La 0.000 0.000 0.000; O 3.423 -1.923 -2.412; C 2.569 -1.470 -1.756; N 1.691 -1.009 -1.072; O -1.946 3.155 -2.736; C -1.492 2.370 -2.001; N -1.029 1.562 -1.237"}}, {"species": "NCO", "name": "the neutral radical of the isocyanato ligand", "formula": "CNO", "smiles": "[N]=C=O", "spin": "doublet", "⟨S²⟩_in_ωB97M-V": 0.764}], "run_times": ["search over shapes, conformers and spins, with the learned potential OrbMol-v2, 3 runs (3 to 10 atoms): 10 to 56 s each on 4 vCPUs (AMD EPYC).", "PBE0-D3(BJ) relaxations and vibrations, in the DFT code (10 atoms): 339 s on 8 vCPUs (AMD EPYC).", "single points in four functionals, with PBE0's charges and bond orders, in the DFT code (10 atoms): 138 s on 8 vCPUs (AMD EPYC).", "PBE0-D3(BJ) relaxations and vibrations, in the DFT code, 2 runs (3 to 7 atoms): 67 to 3,145 s each on 4 vCPUs (AMD EPYC, Intel Xeon).", "single points in four functionals, with PBE0's charges and bond orders, in the DFT code, 2 runs (3 to 7 atoms): 20 to 412 s each on 4 vCPUs (AMD EPYC).", "PBE0 single points without and with spin–orbit coupling, in the DFT code, 3 runs (3 to 10 atoms): 14 to 79 s each on 4 vCPUs (AMD EPYC).", "CCSD(T) in a triple-zeta basis, and MP2 in a quadruple-zeta one, in the DFT code, 2 runs (7 to 10 atoms): 332 to 715 s each on 16 vCPUs (AMD EPYC).", "CCSD(T) in a triple-zeta basis, and MP2 in a quadruple-zeta one, in the DFT code (3 atoms): 20 s on 4 vCPUs (AMD EPYC).", "PBE0-D3(BJ) single points of the two unrelaxed fragments, in the DFT code (7 atoms): 37 s on 4 vCPUs (AMD EPYC)."]}